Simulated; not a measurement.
{"formula": "Pd6P", "space_group": "P2_1/c", "property": "Bader charges", "method": {"name": "r²SCAN, with Bader's analysis of the density", "program": "our DFT code", "known_error": "In our tests on over 100 crystals, our DFT code's and VASP's mean charges of an element differed by 0.01 e in the median, and by about 0.3 e at most, in perchlorates, where our DFT code's match a calculation with all the electrons."}, "notes": ["Sites are numbered by element in the order of the structure's list, and are given only where an element's atoms differ by 0.05 e or more.", "A Bader charge is not an oxidation state: in a salt it's usually smaller, and in an alloy it also counts how the atoms share the space.", "Our own script averages the atoms' charges, and gives any maximum of the density on a bond between two like atoms of a non-metal or metalloid to those atoms.", "Electrons between the atoms, as in an electride, count as an atom's unless the density has a maximum there."], "values": {"mean_charges_e": {"Pd": -0.06, "P": 0.35}, "charges_of_unlike_sites_e": {"Pd1": -0.09, "Pd2": -0.08, "Pd3": -0.04, "Pd4": -0.07, "Pd5": -0.04, "Pd6": -0.02}, "mean_basin_volumes_Å3": {"Pd": 15.8, "P": 10.4}}, "structure": {"cell": {"a": 5.686, "b": 9.524, "c": 8.275, "beta": 110.24}, "sites": [["Pd", "4e", 0.0293, 0.1326, 0.0686], ["Pd", "4e", 0.1206, 0.0807, 0.7514], ["Pd", "4e", 0.2119, 0.1334, 0.435], ["Pd", "4e", 0.2738, 0.6349, 0.0683], ["Pd", "4e", 0.3665, 0.5808, 0.7511], ["Pd", "4e", 0.4589, 0.635, 0.4343], ["P", "4e", 0.3764, 0.2383, 0.2508]], "relaxed_in": "r²SCAN", "starting_structure": "a measured one from the Crystallography Open Database"}, "ground_state": {"method": "r²SCAN", "program": "our DFT code", "energy_above_hull_meV_per_atom": 0, "magnetic_order": "none"}, "run_times": {"this_property": ["Our DFT code, r²SCAN single point with Bader charges (28 atoms, 210 k-points): 75 s on 16 vCPUs (AMD EPYC)."]}}